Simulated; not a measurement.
{"material": "amorphous Al₀.₈Ca₀.₂O₁.₀₂N₀.₂₅ on monolayer MoS₂", "family": "amorphous insulators on monolayer channels", "design": {"channel": "MoS2", "host": "Al", "guest": "Ca", "share": 0.2, "nitrogen": 0.2}, "what": "one periodic stack of amorphous Al₀.₈Ca₀.₂O₁.₀₂N₀.₂₅ and monolayer MoS₂, with two interfaces", "formula": "Al48Ca12Mo12H8N16O64S24", "method": "A stack is periodic, with one perfect trigonal prismatic sheet of 12 formula units between the two faces of a film of the insulator. The film was melted and quenched alone by the learned potential PET-MAD, with every mass set to 25 u, and four hydrogens on each face, which extra anions balance (two H₂O in an oxide). Restraints kept it within 21 Å, the anions apart, and each hydrogen on an anion near its face. That potential, with D3's dispersion, laid the sheet on the film and set the stack's height. Then r²SCAN+rVV10 relaxed its atoms for up to about eight steps at Γ, and r²SCAN at one other k-point lined up the sheet and the film's middle by the potentials at their atoms. The insulator's edges are medians over 6 cells of the glass alone, which PET-MAD quenched and r²SCAN relaxed. They are from PBE0 with 1/ε∞ of exact exchange, in one snapshot of PET-MAD's zero-point and 300 K vibrations. The sheet is cut from the 2H crystal, as r²SCAN+rVV10 relaxes that. Its edges are the free sheet's in HSE06, each moved as spin–orbit coupling moves r²SCAN's. The code is our DFT code, but for the crystal, the spin–orbit shifts and the glass's ε∞, which are VASP's.", "check_against_measurements": {"summary": "This method failed its check, against 20 barriers for holes by photoemission on MoS₂ and WS₂ of one or more layers. A change of insulator was 1.31 eV off (root mean square), where 0.5 was allowed and predicting no change gives 1.28. The values were 1.0 eV off, and the worst, one each of TiO₂ and ZnO, 2.5 eV. Three changes of channel on silica were 0.95 eV off, against 0.57. Six conduction edges by internal photoemission were from 0.4 eV too low to 1.4 eV too high. These figures are from before hydrogen was tethered to the anions in the melt. The channel's gap, which the barrier for electrons subtracts, is unchecked, as are the density, the permittivity and the bonds.", "properties": {}}, "caveats": ["The barriers rest on the dipoles of the film's faces, which the potential and the assumed amount of hydrogen set, and the standard errors leave that out. The potential feels no long-range field, and nothing keeps a film unpolarised. So a stack's barriers are for the film's middle, between faces whose own can differ by 2 eV. An insulator that is grown on a sheet may meet it quite differently, and its screening of the sheet's gap isn't included.", "A stack has a gap if r²SCAN gives it over 0.3 eV at its one k-point. The others are averaged in, and the mean is unsound if they are the majority.", "By our own rule, a cell is partly crystallised if its cations' strongest Bragg peak is over half a perfect crystal's. Glassy ones have 0.15 to 0.4 of it, and some lie between.", "The hybrid's gaps of these glasses can miss those of real films by about 2 eV either way. Silica's is 9.9 eV against a measured 8.9 (Afanas'ev and Stesmans, 2000).", "The quick quench leaves defects in some films, such as molecules of water, or silicon with under four anions."], "against_photoemission": "This very pair wasn't compared. In the check's Al₂O₃ on monolayer MoS₂, the insulator's conduction edge over the channel's valence edge is 0.31 eV above one group's measured value, and the barrier for holes is 0.61 eV below one group's measured value. In the check's Al₂O₃ on multilayer MoS₂, the barrier for holes is within 0.1 eV of the median of 2 series of measurements (whose values span 0.0 eV). Nitrogen moves the valence edge, and this design may miss by another amount.", "this_stack": {"electron_barrier_ev": 2.153, "hole_barrier_ev": 1.401, "r2scan_gap_at_one_k_point_ev": 0.98}, "mean_of_all_stacks": {"electron_barrier_ev": 2.554, "hole_barrier_ev": 1.006, "percent_with_a_gap": 87.5}, "partly_crystallised": false, "strongest_bragg_peak_of_the_cations": 0.155, "closest_pair_across_without_hydrogen": {"atoms": "S–Al", "angstrom": 2.66}, "hydrogens_on_no_anion": 0, "oxygens_with_two_or_more_hydrogens": 0, "quench_ps": 14.4, "structure_from_learned_potential": {"lattice_angstrom": [[11.0, 0.0, 0.0], [-5.5, 9.526, 0.0], [0.0, 0.0, 24.995]], "sites_fractional": [["Mo", 0.1907, 0.6906, 0.0609], ["S", 0.8578, 0.3572, 0.9995], ["S", 0.8574, 0.3575, 0.1243], ["Mo", 0.3577, 0.0254, 0.0623], ["S", 0.0239, 0.6902, 0.9987], ["S", 0.0262, 0.691, 0.1236], ["Mo", 0.1927, 0.1929, 0.0627], ["S", 0.8575, 0.8579, 0.0005], ["S", 0.8632, 0.8604, 0.1234], ["Mo", 0.3577, 0.5252, 0.0626], ["S", 0.0276, 0.1931, 0.0008], ["S", 0.0255, 0.193, 0.1248], ["Mo", 0.5246, 0.8582, 0.0621], ["S", 0.1918, 0.5238, 0.9997], ["S", 0.1908, 0.5262, 0.124], ["Mo", 0.5246, 0.3594, 0.0635], ["S", 0.193, 0.027, 0.9997], ["S", 0.1915, 0.0248, 0.1243], ["Mo", 0.6911, 0.6898, 0.0629], ["S", 0.3591, 0.3597, 0.0008], ["S", 0.3576, 0.3595, 0.1251], ["Mo", 0.8598, 0.027, 0.0623], ["S", 0.5252, 0.6911, 0.0003], ["S", 0.525, 0.6916, 0.1248], ["Mo", 0.6911, 0.1915, 0.0619], ["S", 0.3589, 0.8595, 0.9994], ["S", 0.3543, 0.8567, 0.1232], ["Mo", 0.8578, 0.524, 0.062], ["S", 0.5232, 0.1948, 0.0018], ["S", 0.5249, 0.1909, 0.1247], ["Mo", 0.0273, 0.8577, 0.0613], ["S", 0.6906, 0.5242, 0.0004], ["S", 0.6924, 0.5247, 0.1253], ["Mo", 0.0251, 0.3586, 0.0622], ["S", 0.6916, 0.0241, 0.0001], ["S", 0.6934, 0.0271, 0.1238], ["O", 0.886, 0.5325, 0.6219], ["Al", 0.0877, 0.455, 0.5099], ["O", 0.083, 0.9407, 0.3814], ["N", 0.5851, 0.7431, 0.3027], ["Al", 0.2174, 0.154, 0.4493], ["O", 0.0521, 0.9539, 0.2733], ["O", 0.5312, 0.2494, 0.3516], ["O", 0.7174, 0.5252, 0.5376], ["Al", 0.0323, 0.9506, 0.5407], ["N", 0.3817, 0.8213, 0.7668], ["O", 0.6862, 0.1286, 0.417], ["O", 0.6419, 0.5262, 0.6892], ["O", 0.6764, 0.0454, 0.3068], ["Ca", 0.5057, 0.3355, 0.5563], ["O", 0.1829, 0.2908, 0.6599], ["O", 0.8699, 0.7021, 0.2254], ["Al", 0.1565, 0.1216, 0.6501], ["Al", 0.384, 0.0181, 0.643], ["N", 0.8734, 0.1172, 0.8793], ["Al", 0.2203, 0.2931, 0.5566], ["O", 0.4701, 0.7472, 0.6591], ["Al", 0.9184, 0.2686, 0.8318], ["O", 0.9758, 0.3329, 0.4576], ["Ca", 0.3782, 0.8585, 0.2889], ["Al", 0.6464, 0.1739, 0.5917], ["Al", 0.0992, 0.5855, 0.3147], ["O", 0.3823, 0.6374, 0.3843], ["O", 0.4318, 0.1682, 0.7918], ["Ca", 0.0605, 0.6586, 0.6786], ["O", 0.5784, 0.6693, 0.5068], ["O", 0.8194, 0.9581, 0.2333], ["O", 0.5256, 0.0344, 0.6794], ["Al", 0.5006, 0.8765, 0.7094], ["N", 0.0889, 0.331, 0.8028], ["O", 0.6861, 0.9341, 0.7169], ["Al", 0.7798, 0.0656, 0.3615], ["O", 0.3041, 0.2909, 0.496], ["O", 0.7972, 0.0463, 0.5053], ["Al", 0.0215, 0.8293, 0.3231], ["Al", 0.7877, 0.586, 0.4049], ["Ca", 0.3361, 0.0945, 0.8768], ["O", 0.2603, 0.5611, 0.4797], ["O", 0.2647, 0.8377, 0.6423], ["Al", 0.1835, 0.2392, 0.8251], ["Al", 0.6807, 0.0517, 0.8579], ["O", 0.1408, 0.1073, 0.5791], ["Al", 0.9144, 0.5228, 0.7912], ["O", 0.9096, 0.9632, 0.7842], ["Al", 0.2472, 0.6392, 0.4177], ["O", 0.8197, 0.445, 0.7293], ["Al", 0.3234, 0.7211, 0.6218], ["N", 0.5681, 0.1129, 0.8871], ["Al", 0.2075, 0.5286, 0.7928], ["Al", 0.9349, 0.9023, 0.4272], ["N", 0.7633, 0.2859, 0.531], ["O", 0.0474, 0.0287, 0.4757], ["O", 0.0022, 0.5573, 0.517], ["O", 0.3719, 0.7567, 0.5563], ["O", 0.3397, 0.332, 0.8597], ["O", 0.6281, 0.5874, 0.401], ["Al", 0.8661, 0.1886, 0.5475], ["N", 0.3317, 0.0757, 0.439], ["O", 0.8703, 0.8156, 0.8772], ["O", 0.768, 0.1171, 0.6088], ["Al", 0.0579, 0.328, 0.3969], ["O", 0.8942, 0.4118, 0.843], ["Al", 0.0378, 0.7188, 0.4864], ["N", 0.2578, 0.6031, 0.2815], ["O", 0.1196, 0.8554, 0.5323], ["Al", 0.4165, 0.5081, 0.8704], ["O", 0.6569, 0.4299, 0.2755], ["O", 0.9302, 0.5101, 0.2894], ["O", 0.3749, 0.4109, 0.5893], ["O", 0.5866, 0.5692, 0.8868], ["O", 0.5021, 0.8604, 0.4668], ["Al", 0.9355, 0.9871, 0.8581], ["N", 0.6324, 0.8771, 0.8379], ["O", 0.6421, 0.2993, 0.6328], ["Al", 0.8389, 0.4742, 0.5562], ["O", 0.5277, 0.9035, 0.2225], ["O", 0.0984, 0.6219, 0.7752], ["O", 0.106, 0.5068, 0.3784], ["Ca", 0.6433, 0.2999, 0.8281], ["O", 0.2706, 0.4924, 0.7333], ["Al", 0.6809, 0.9618, 0.4548], ["Al", 0.728, 0.6762, 0.8485], ["O", 0.3962, 0.9494, 0.3667], ["O", 0.1833, 0.7561, 0.4399], ["Al", 0.7467, 0.6148, 0.745], ["O", 0.9847, 0.3106, 0.6924], ["Ca", 0.4254, 0.515, 0.671], ["O", 0.6722, 0.7004, 0.7794], ["Ca", 0.748, 0.2994, 0.3159], ["Al", 0.6607, 0.9051, 0.2638], ["N", 0.3479, 0.2144, 0.2595], ["Al", 0.4856, 0.1152, 0.3961], ["O", 0.789, 0.4269, 0.4152], ["Al", 0.4083, 0.5978, 0.3165], ["Ca", 0.4098, 0.4657, 0.4242], ["O", 0.1759, 0.2599, 0.4019], ["Al", 0.7438, 0.4526, 0.6671], ["N", 0.1957, 0.8417, 0.8596], ["O", 0.397, 0.4298, 0.3248], ["N", 0.0607, 0.3213, 0.561], ["O", 0.7818, 0.5648, 0.8106], ["O", 0.9383, 0.2189, 0.3493], ["N", 0.3327, 0.6027, 0.8481], ["O", 0.1173, 0.0829, 0.8607], ["N", 0.8831, 0.7257, 0.4588], ["Al", 0.3029, 0.1145, 0.746], ["N", 0.8433, 0.6943, 0.3395], ["Al", 0.7476, 0.6914, 0.5168], ["Al", 0.2322, 0.9077, 0.3956], ["O", 0.9153, 0.7334, 0.7228], ["O", 0.9993, 0.9908, 0.676], ["Al", 0.452, 0.7746, 0.8239], ["O", 0.1454, 0.7696, 0.3301], ["N", 0.7798, 0.9178, 0.3997], ["O", 0.4625, 0.0859, 0.5782], ["O", 0.8552, 0.8389, 0.5599], ["O", 0.1698, 0.9302, 0.7552], ["Al", 0.2213, 0.8141, 0.7881], ["O", 0.7523, 0.1647, 0.798], ["Al", 0.7944, 0.2997, 0.4557], ["Al", 0.4909, 0.3451, 0.304], ["O", 0.1997, 0.197, 0.7547], ["O", 0.307, 0.1126, 0.6725], ["Al", 0.1307, 0.3134, 0.7299], ["Al", 0.088, 0.3763, 0.6345], ["Ca", 0.1481, 0.1761, 0.3114], ["O", 0.1773, 0.5573, 0.6327], ["Al", 0.8168, 0.583, 0.277], ["Al", 0.9106, 0.8727, 0.2279], ["Ca", 0.7735, 0.9141, 0.6343], ["Al", 0.7232, 0.8816, 0.7777], ["Al", 0.0008, 0.9128, 0.7378], ["Ca", 0.7545, 0.1835, 0.7093], ["Al", 0.4455, 0.7085, 0.5067], ["Ca", 0.3511, 0.931, 0.5126], ["Al", 0.6927, 0.7362, 0.3562], ["H", 0.3467, 0.1258, 0.2474], ["H", 0.2499, 0.5843, 0.2413], ["H", 0.3456, 0.2605, 0.2243], ["H", 0.501, 0.8448, 0.1912], ["H", 0.0975, 0.8257, 0.8676], ["H", 0.9034, 0.1459, 0.9178], ["H", 0.2099, 0.7784, 0.8855], ["H", 0.5873, 0.1216, 0.927]]}, "structure_after_r2scan": {"lattice_angstrom": [[11.0, 0.0, 0.0], [-5.5, 9.526, 0.0], [0.0, 0.0, 24.995]], "sites_fractional": [["Mo", 0.2253, 0.7306, 0.0594], ["S", 0.893, 0.3973, 0.9984], ["S", 0.8933, 0.3989, 0.1237], ["Mo", 0.3946, 0.0667, 0.0598], ["S", 0.0581, 0.7299, 0.997], ["S", 0.0611, 0.7311, 0.1225], ["Mo", 0.227, 0.2323, 0.0606], ["S", 0.8936, 0.8997, 0.999], ["S", 0.899, 0.8979, 0.1234], ["Mo", 0.3935, 0.5656, 0.0603], ["S", 0.0595, 0.2316, 0.999], ["S", 0.0617, 0.2329, 0.1242], ["Mo", 0.5603, 0.8983, 0.061], ["S", 0.2256, 0.563, 0.9976], ["S", 0.2273, 0.5666, 0.1229], ["Mo", 0.5606, 0.3998, 0.0606], ["S", 0.2281, 0.0666, 0.9973], ["S", 0.2278, 0.065, 0.1223], ["Mo", 0.7279, 0.7311, 0.0611], ["S", 0.3932, 0.3992, 0.9979], ["S", 0.3933, 0.3992, 0.1231], ["Mo", 0.894, 0.0656, 0.0623], ["S", 0.5619, 0.7326, 0.9981], ["S", 0.5604, 0.7305, 0.1229], ["Mo", 0.7265, 0.2318, 0.0612], ["S", 0.3937, 0.8976, 0.9977], ["S", 0.3898, 0.8983, 0.1213], ["Mo", 0.8928, 0.5647, 0.0607], ["S", 0.5627, 0.2356, 0.9984], ["S", 0.5594, 0.2321, 0.1234], ["Mo", 0.0619, 0.8978, 0.0597], ["S", 0.7275, 0.566, 0.9978], ["S", 0.7262, 0.5634, 0.1233], ["Mo", 0.06, 0.3983, 0.0612], ["S", 0.727, 0.0651, 0.9995], ["S", 0.7259, 0.0651, 0.124], ["O", 0.8773, 0.5209, 0.6229], ["Al", 0.0785, 0.4461, 0.5102], ["O", 0.076, 0.9309, 0.3826], ["N", 0.5764, 0.7329, 0.3017], ["Al", 0.2089, 0.1463, 0.4495], ["O", 0.0454, 0.951, 0.2753], ["O", 0.5248, 0.236, 0.3483], ["O", 0.7086, 0.5159, 0.5387], ["Al", 0.0233, 0.9417, 0.5412], ["N", 0.3742, 0.8139, 0.7679], ["O", 0.6752, 0.1197, 0.4167], ["O", 0.6352, 0.5194, 0.6897], ["O", 0.6673, 0.0336, 0.3065], ["Ca", 0.4955, 0.325, 0.5564], ["O", 0.1714, 0.2795, 0.6604], ["O", 0.8703, 0.7002, 0.2248], ["Al", 0.1456, 0.1104, 0.6507], ["Al", 0.3743, 0.0077, 0.6434], ["N", 0.8662, 0.1067, 0.8804], ["Al", 0.2105, 0.2834, 0.5574], ["O", 0.4612, 0.7375, 0.6595], ["Al", 0.9105, 0.2592, 0.8334], ["O", 0.9662, 0.3254, 0.4576], ["Ca", 0.382, 0.8469, 0.2933], ["Al", 0.6366, 0.1632, 0.5928], ["Al", 0.0928, 0.5782, 0.3143], ["O", 0.3736, 0.6281, 0.3834], ["O", 0.4256, 0.1625, 0.7911], ["Ca", 0.0515, 0.6463, 0.6795], ["O", 0.569, 0.6581, 0.5059], ["O", 0.811, 0.9486, 0.2309], ["O", 0.5169, 0.0236, 0.6791], ["Al", 0.4911, 0.8663, 0.7099], ["N", 0.08, 0.3208, 0.8035], ["O", 0.6761, 0.9225, 0.7184], ["Al", 0.7705, 0.057, 0.3618], ["O", 0.2938, 0.2827, 0.4964], ["O", 0.7879, 0.037, 0.5046], ["Al", 0.0166, 0.8228, 0.3237], ["Al", 0.779, 0.5774, 0.4047], ["Ca", 0.3262, 0.0855, 0.8745], ["O", 0.2515, 0.5519, 0.4795], ["O", 0.2551, 0.8271, 0.643], ["Al", 0.1742, 0.2288, 0.8255], ["Al", 0.6729, 0.0414, 0.8594], ["O", 0.1308, 0.0977, 0.5797], ["Al", 0.9057, 0.5125, 0.7929], ["O", 0.8995, 0.9509, 0.7852], ["Al", 0.2401, 0.6322, 0.4176], ["O", 0.8085, 0.4359, 0.7311], ["Al", 0.3139, 0.7109, 0.6222], ["N", 0.5564, 0.0993, 0.8884], ["Al", 0.1988, 0.5185, 0.7937], ["Al", 0.9265, 0.8937, 0.4276], ["N", 0.7532, 0.2755, 0.5317], ["O", 0.0392, 0.0201, 0.4759], ["O", 0.9929, 0.5482, 0.5174], ["O", 0.3638, 0.7477, 0.5568], ["O", 0.3309, 0.3216, 0.8602], ["O", 0.6192, 0.5776, 0.3993], ["Al", 0.8558, 0.1774, 0.5477], ["N", 0.3269, 0.0721, 0.4384], ["O", 0.8611, 0.8046, 0.8792], ["O", 0.7579, 0.1049, 0.609], ["Al", 0.0482, 0.3206, 0.397], ["O", 0.8867, 0.4024, 0.845], ["Al", 0.0292, 0.7098, 0.4868], ["N", 0.2499, 0.5917, 0.2812], ["O", 0.1116, 0.8475, 0.532], ["Al", 0.4081, 0.4981, 0.8701], ["O", 0.6522, 0.425, 0.2741], ["O", 0.9245, 0.5034, 0.2884], ["O", 0.3655, 0.4007, 0.5901], ["O", 0.5767, 0.5595, 0.8891], ["O", 0.4916, 0.8481, 0.4666], ["Al", 0.9265, 0.9755, 0.8587], ["N", 0.6239, 0.8665, 0.8395], ["O", 0.6329, 0.2888, 0.6338], ["Al", 0.8295, 0.4638, 0.557], ["O", 0.5203, 0.893, 0.222], ["O", 0.0893, 0.6119, 0.7765], ["O", 0.0984, 0.4998, 0.3782], ["Ca", 0.6349, 0.2886, 0.8304], ["O", 0.2614, 0.4831, 0.734], ["Al", 0.6705, 0.949, 0.4551], ["Al", 0.719, 0.6645, 0.8504], ["O", 0.3905, 0.9389, 0.3693], ["O", 0.175, 0.7482, 0.4401], ["Al", 0.7377, 0.6019, 0.7467], ["O", 0.9752, 0.3028, 0.6932], ["Ca", 0.416, 0.5051, 0.6716], ["O", 0.6627, 0.6876, 0.7811], ["Ca", 0.7432, 0.2919, 0.3144], ["Al", 0.6545, 0.8957, 0.263], ["N", 0.344, 0.2079, 0.2567], ["Al", 0.4811, 0.1078, 0.3961], ["O", 0.7767, 0.4167, 0.4156], ["Al", 0.4, 0.5855, 0.3162], ["Ca", 0.4026, 0.4586, 0.4257], ["O", 0.1662, 0.2524, 0.402], ["Al", 0.7342, 0.4426, 0.6677], ["N", 0.1878, 0.8322, 0.8607], ["O", 0.3879, 0.4168, 0.3241], ["N", 0.0506, 0.3112, 0.5612], ["O", 0.7726, 0.5532, 0.8131], ["O", 0.9269, 0.2128, 0.3495], ["N", 0.324, 0.5937, 0.8493], ["O", 0.1083, 0.0715, 0.8606], ["N", 0.874, 0.7166, 0.4589], ["Al", 0.2942, 0.1054, 0.746], ["N", 0.8368, 0.6872, 0.339], ["Al", 0.7388, 0.6814, 0.5172], ["Al", 0.2268, 0.9019, 0.3966], ["O", 0.9076, 0.7219, 0.7254], ["O", 0.9889, 0.9781, 0.6769], ["Al", 0.4431, 0.7663, 0.825], ["O", 0.1406, 0.7625, 0.3298], ["N", 0.7709, 0.9083, 0.3993], ["O", 0.4525, 0.0762, 0.5785], ["O", 0.8461, 0.8291, 0.5602], ["O", 0.1619, 0.9216, 0.7565], ["Al", 0.2122, 0.804, 0.7888], ["O", 0.7429, 0.1562, 0.8002], ["Al", 0.7845, 0.2907, 0.4564], ["Al", 0.4861, 0.3364, 0.3025], ["O", 0.1908, 0.1871, 0.7552], ["O", 0.2967, 0.1017, 0.6729], ["Al", 0.1212, 0.3038, 0.7305], ["Al", 0.0773, 0.3659, 0.6348], ["Ca", 0.1503, 0.1757, 0.3117], ["O", 0.168, 0.547, 0.6327], ["Al", 0.8125, 0.5777, 0.2762], ["Al", 0.9086, 0.8699, 0.2286], ["Ca", 0.7612, 0.9005, 0.6353], ["Al", 0.7128, 0.8685, 0.7789], ["Al", 0.992, 0.9016, 0.7389], ["Ca", 0.745, 0.1733, 0.7107], ["Al", 0.4359, 0.6978, 0.5073], ["Ca", 0.3427, 0.9215, 0.513], ["Al", 0.6852, 0.7275, 0.3554], ["H", 0.3446, 0.1213, 0.2432], ["H", 0.2435, 0.5767, 0.2408], ["H", 0.3419, 0.2578, 0.2226], ["H", 0.4909, 0.8259, 0.1934], ["H", 0.0906, 0.819, 0.8687], ["H", 0.9007, 0.1377, 0.9184], ["H", 0.1982, 0.7648, 0.8857], ["H", 0.5349, 0.0654, 0.927]]}, "definitions": "The barrier for holes is the channel's valence edge less the insulator's, and that for electrons is the insulator's conduction edge less the channel's. By our own rule, the glass's valence edge passes over one filled level for every 20 anions, which in oxides usually puts it 0.2 to 0.7 eV under the highest, and with nitrogen can put it further. Its conduction edge passes over up to as many empty levels that are spread over fewer than ten atoms.", "run_times": ["r²SCAN and HSE06 on the channel in our DFT code, 2 runs (3 to 12 atoms): 8 to 30 s each on 16 vCPUs (AMD EPYC, Intel Xeon).", "melt, quench and vibrations of the glass with PET-MAD, 6 runs (125 atoms): 1,982 to 4,266 s each on 4 vCPUs (AMD EPYC).", "r²SCAN relaxation of the glass in our DFT code, 6 runs (125 atoms): 83 to 219 s each on 16 vCPUs (AMD EPYC, Intel Xeon).", "levels of the glass in our DFT code, once with HSE06 and twice with dielectric-dependent PBE0, 6 runs (125 atoms): 193 to 330 s each on 16 vCPUs (AMD EPYC, Intel Xeon).", "melt and quench of the film with PET-MAD, 16 runs (148 atoms): 2,238 to 3,817 s each on 4 vCPUs (AMD EPYC).", "relaxation of the sheet on the film with PET-MAD and D3, 16 runs (184 atoms): 375 to 925 s each on 4 vCPUs (AMD EPYC).", "r²SCAN+rVV10 relaxation of the stack in our DFT code, 16 runs (184 atoms): 57 to 142 s each on 16 vCPUs (AMD EPYC, Intel Xeon)."]}